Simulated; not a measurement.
{"formula": "LaSc2Pd", "space_group": "P4/mmm", "property": "magnetic ground state among collinear orders", "method": {"name": "r²SCAN", "program": "dft", "known_error": "On metals with no moment on V to Ni or in an f shell in our tests, it told rightly whether a magnet has a net moment or is an antiferromagnet in 4 of 7, gave moments to 7 of 18 that have no magnetic order, and made weak magnets' moments several times too large. Its competing phases and elements may have used any of our builds. Put on one zero, their energies agreed within 0.13 meV per atom in nine of ten, but about one magnetic run in fifty ended in another state."}, "notes": ["The moments are spins alone, and a site's is that within a sphere whose radius is about 0.4 of its atom's shortest bond."], "caution": "Some of these results are doubtful; see the notes after them.", "values": {"magnetic_order": "antiferromagnetic", "kind_of_order_is_decided_in_this_method": true, "net_moment_μB_per_formula_unit": 0.0, "site_moments_μB": {"Sc": [0.34, -0.34]}, "list_of_orders": [{"order": "the ground state's order (spins opposed in all of the Sc–Sc pairs at 3.09 Å and all at 5.34 Å)", "energy_meV_per_magnetic_atom": -14.2}, {"order": "spins opposed in none of the Sc–Sc pairs at 3.09 Å and all at 5.34 Å (0.2 μB on Sc)", "energy_meV_per_magnetic_atom": -5.7}, {"order": "no moments", "energy_meV_per_magnetic_atom": 0}]}, "structure": {"cell": {"a": 3.406, "c": 8.219}, "sites": [["La", "1a", 0, 0, 0], ["Sc", "2h", 0.5, 0.5, 0.3114], ["Pd", "1b", 0, 0, 0.5]], "relaxed_in": "r²SCAN", "starting_structure": "a calculated one from the Alexandria database"}, "ground_state": {"method": "r²SCAN", "program": "dft", "energy_above_hull_meV_per_atom": 85}, "notes_on_the_results": {"notes": ["By their coarse meshes of k-points, the list's energies can be several meV off.", "Spins are opposed in all of the Sc–Sc pairs at 3.10 Å and in none at 3.41 Å. The spins form alternating (001) layers, 3.1 to 5.1 Å apart. DFT often gives a metal weak moments that the real one lacks, so this one's may not be real.", "This is the lowest state found from 11 collinear starts. The list's distances and energies, per Sc, are from rougher runs with fewer k-points, on the structure relaxed from parallel spins. With the two compared states relaxed and with the full k-points, this state lies 25 meV per Sc below the state without moments."]}}